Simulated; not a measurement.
{"formula": "BaMn(AsO4)2", "space_group": "C2/m", "property": "relaxed structure and formation energy", "method": {"name": "r²SCAN+U (U = 1.7 eV on Mn)", "program": "dft", "known_error": "On oxides and halides with a U in our tests, it missed measured formation enthalpies by 0.03 eV per atom and volumes by 1% on average. Its competing phases and elements may have used any of our builds. Put on one zero, their energies agreed within 0.13 meV per atom in nine of ten, but about one magnetic run in fifty ended in another state."}, "notes": ["A learned potential took the relaxation's first steps, and DFT finished it. No distortion of lower symmetry was looked for, except any that an order of spins or orbitals brings, so the crystal may be unstable against one.", "The hull is built from a list of measured and predicted phases of these elements, in the same method. Most of those were relaxed by a learned potential and then loosely by DFT, which in a few left the potential's cell as it was.", "The energies of the metals with a U, and of O₂, F₂ and Cl₂, each have a shift that is fitted to measured formation enthalpies.", "A label such as O1 counts that element's sites, in the structure's order.", "The formation energy is relative to bcc Ba, Mn's fitted energy, black As (not its usual form) and O₂'s fitted energy.", "Our list of phases has no other structure of this formula, so none was compared.", "Its gap is called direct or indirect in the zone of the magnetic cell, which is twice as large as the crystal's primitive cell and folds its bands.", "In our tests on oxides, the gap in r²SCAN with a U missed measured ones by 0.5 eV on average, and was about as often too wide as too narrow.", "r²SCAN+U can choose the wrong magnetic order, or give one to a crystal that really has none."], "structure": {"cell": {"a": 8.114, "b": 5.345, "c": 7.764, "beta": 94.96}, "sites": [["Ba", "2a", 0, 0, 0], ["Mn", "2c", 0, 0, 0.5], ["As", "4i", 0.3717, 0, 0.6922], ["O", "4i", 0.2302, 0, 0.521], ["O", "4i", 0.3149, 0, 0.8927], ["O", "8j", 0.0029, 0.244, 0.3214]], "relaxed_in": "r²SCAN+U (U = 1.7 eV on Mn)", "before_relaxation": {"source": "a calculated one from the Alexandria database", "space_group": "C2/m", "cell": {"a": 8.297, "b": 5.437, "c": 7.897, "beta": 94.32}, "sites": [["Ba", "2a", 0, 0, 0], ["Mn", "2c", 0, 0, 0.5], ["As", "4i", 0.3687, 0, 0.6926], ["O", "4i", 0.2294, 0, 0.521], ["O", "4i", 0.3126, 0, 0.8944], ["O", "8j", 0.0058, 0.2433, 0.32]]}}, "values": {"formation_energy_eV_per_atom": -1.967, "energy_above_hull_meV_per_atom": 3, "band_gap_eV": 2.31, "gap_is_direct": false, "least_direct_gap_eV": 2.34, "density_g_per_cm3": 4.65, "volume_Å3_per_atom": 13.98, "magnetic_order": "antiferromagnetic", "kind_of_order_is_decided_in_this_method": true, "net_moment_μB_per_formula_unit": 0.0, "dimensions_of_bonding": 3, "is_polar": false, "nearest_neighbours_Å": {"As–O": 1.66, "Mn–O": 1.86, "Ba–O": 2.75}, "neighbours": {"Ba": "10 O (2 at 2.75, 4 at 2.81 and 4 at 3.14 Å)", "Mn": "6 O (2 at 1.86 and 4 at 1.91 Å) [MnO₆ octahedron, angles 86 to 94°]", "As": "4 O (1 at 1.66, 1 at 1.68 and 2 at 1.71 Å) [AsO₄ tetrahedron, angles 106 to 121°]", "O1": "1 As at 1.68 Å and 1 Mn at 1.86 Å (As–O–Mn 133°)", "O2": "1 As at 1.66 Å and 3 Ba (1 at 2.75 and 2 at 3.14 Å)", "O3": "1 As at 1.71 Å, 1 Mn at 1.91 Å (As–O–Mn 130°) and 1 Ba at 2.81 Å"}, "shortest_distances_of_other_pairs_Å": {"Ba–Mn": 3.88}, "lowest_mixture_of_other_formulas": [{"formula": "BaAs2O6", "space_group": "P6_3/mcm", "share_of_atoms": 0.75, "formation_energy_eV_per_atom": -2.014, "structure_is_by_analogy": true}, {"formula": "MnO2", "space_group": "P4_2/mnm", "share_of_atoms": 0.25, "formation_energy_eV_per_atom": -1.836, "structure_is_from": "the Materials Project"}], "energy_above_that_mixture_meV_per_atom": 3}, "notes_on_the_results": {"notes": ["Through its 10 O, Ba shares edges with 6 Ba, 2 Mn and 4 As, and corners with 2 As. Through its 6 O, Mn shares edges with 2 Ba, and corners with 6 As. Through its 4 O, As shares edges with 2 Ba, and corners with 1 Ba and 3 Mn.", "The relaxed crystal is itself among the listed phases, one from Alexandria.", "Occupations of the d shells' natural orbitals, out of 1 for each spin, with U = 1.7 eV on Mn: Mn, majority 0.99 × 3, 0.46 × 2 and minority 0.32, 0.31, 0.15, 0.13, 0.10."]}, "run_times": {"relaxation_and_ground_state": ["The learned potential PET-OMat, first guess at the structure, which DFT may not use (12 atoms): 9 s on 4 vCPUs (AMD EPYC).", "r²SCAN+U single point, 14 runs: from 5 s (12 atoms, 48 k-points, light settings) to 32 s (12 atoms, 240 k-points, spin-polarised) on 4 vCPUs, summing to 3.2 min.", "r²SCAN+U single point (24 atoms, 120 k-points, spin-polarised): 4 s on one H100 GPU.", "r²SCAN+U relaxation (12 atoms, 63 k-points, spin-polarised, 7 steps): 22 s on 16 vCPUs (AMD EPYC).", "r²SCAN+U single point with band energies (24 atoms, 120 k-points, bands at 147 k-points, spin-polarised): 5 s on one H100 GPU.", "r²SCAN+U single point with band energies, 2 runs (24 atoms, 120 k-points, spin-polarised): 43 s (bands at 15 k-points) and 57 s (bands at 89 k-points) on 16 vCPUs.", "Together these used 46 vCPU-minutes and 9 s of an H100."]}}